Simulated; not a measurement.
{"formula": "CsAlF4", "space_group": "I4/mcm", "property": "band gap", "method": {"name": "HSE06, without phonons or spin–orbit coupling, but for the values that name the coupling", "program": "dft"}, "notes": ["Coordinates of k are in the reciprocal axes of the conventional cell.", "The remaining notes are on the crystal's structure and ground state.", "A measured crystal that otherwise matches it is reported with a distortion to a lower symmetry, which the calculated one lacks.", "A real form can lie above another if it is made at high pressure or temperature. DFT can also misrank two forms, as r²SCAN puts rutile above anatase, and hcp Co above bcc."], "values": {"band_gap_eV": 9.37, "gap_type": "indirect, but nearly direct", "valence_top_at": "zone-boundary point k = (0, 0, 1)", "conduction_bottom_at": "Γ", "least_direct_gap_eV": 9.38, "least_direct_gap_at": "Γ", "band_gap_with_spin_orbit_eV": 9.36}, "structure": {"cell": {"a": 11.817, "c": 13.372}, "sites": [["Cs", "4a", 0, 0, 0.25], ["Cs", "16l", 0.1601, 0.6601, 0.1831], ["Al", "4d", 0, 0.5, 0], ["Al", "16k", 0.0756, 0.2083, 0], ["F", "8g", 0, 0.5, 0.1311], ["F", "8h", 0.2839, 0.7839, 0], ["F", "16k", 0.0005, 0.6548, 0], ["F", "16k", 0.0681, 0.8572, 0], ["F", "32m", 0.0773, 0.2098, 0.1314]], "relaxed_in": "r²SCAN", "starting_structure": "a measured one from the Crystallography Open Database"}, "ground_state": {"method": "r²SCAN", "program": "dft", "energy_above_hull_meV_per_atom": 8, "band_gap_eV": 8.1, "magnetic_order": "none"}, "notes_on_the_results": {"notes": ["The gap with spin–orbit coupling is HSE06's, less the 0.01 eV that the coupling takes from the gap in r²SCAN on this structure.", "The remaining notes are on the crystal's structure and ground state.", "The crystal's relaxation began in space group I-4c2 with 60 atoms in the primitive cell, and ended within 0.03 Å of the higher symmetry of space group I4/mcm.", "The crystal lies 8 meV per atom above another structure of this formula, a measured one (COD 7221224) in space group P-62m."], "on_the_method": {"known_error": "In our tests on 19 halides to which it gave over 6 eV, HSE06 was 2 eV narrower than the measured gap on average."}}, "run_times": {"this_property": ["HSE06 single point with band energies (60 atoms, 2×2×2 k-mesh, bands at 1 k-point): 33 s on 32 vCPUs (Intel Xeon).", "r²SCAN+SOC single point with band energies (60 atoms, 16 k-points, with a search for the band edges over many further k-points): 78 s on 16 vCPUs (Intel Xeon).", "Together these used 38 vCPU-minutes.", "Of these, the runs added for a study of the band edges with spin–orbit coupling (methods run: r²SCAN+SOC) used 21 vCPU-minutes.", "A calculation may also rest on runs that weren't added for it."]}}